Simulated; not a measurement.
{"formula": "Ga4GeSb2Te", "space_group": "I-42m", "property": "point defect", "of": {"defect": "N on Ge's site"}, "method": {"name": "r²SCAN+rVV10 supercell at one k-point, searched from several starting structures in PBEsol, corrected for its size, and set against HSE06's band edges", "program": "VASP 6.6.1, with our DFT code for the band edges and the permittivity, and pydefect 0.10.1 for the correction", "known_error": "Twenty donors' levels were 0.15 eV from measured ones on average, but the seven deeper than 0.1 eV were 0.4 off and the worst 1.4; formation energies were 0.5 eV off for Schottky and Frenkel pairs, nearly all in halides, and a like calculation of neutral oxygen vacancies was 0.8 eV off."}, "notes": ["Charges from +1 to −3 were calculated, in a supercell of 48 atoms whose images lie 11.3 Å apart. There, at one mean-value k-point, away from Γ, VASP relaxed 16 defect structures with PBEsol, and then, with r²SCAN+rVV10, the best at each charge that the defect held. A relaxation stops, often at its first step in the second functional, once it is predicted to gain under 4 meV more in the first or 8 meV in the second, and that gain is counted. One that runs out of steps may have up to 50 meV left. The size correction (after Kumagai and Oba) uses a static permittivity of 16.1 to 16.5 by axis.", "N₂ is taken as no richer than at 1000 K and 1 bar, and all else is at 0 K.", "Only the nearest neighbours are listed, so longer bonds may be left out.", "The remaining notes are on the crystal's structure and ground state.", "The ground state's two gaps alone don't show whether spin–orbit coupling has inverted the bands.", "Without spin–orbit coupling, a narrow gap in r²SCAN+rVV10 of a compound of Sb, Te, Hg or Tl can be too wide as well as too narrow.", "With spin–orbit coupling a gap in r²SCAN+rVV10 is usually too narrow, unless the bands are inverted, so it needn't be nearer the real one than the gap without."], "caution": "Some of these results are doubtful; see the notes after them.", "structure": {"cell": {"a": 6.022, "c": 12.047}, "sites": [["Ga", "8i", 0.228, 0.228, 0.1223], ["Ge", "2a", 0, 0, 0], ["Sb", "4d", 0, 0.5, 0.25], ["Te", "2b", 0, 0, 0.5]], "relaxed_in": "r²SCAN+rVV10", "starting_structure": "a calculated one, made by putting other elements into a structure from the Materials Project or the Crystallography Open Database and relaxing it with the learned potential PET-OMat"}, "values": {"host_band_gap_eV": 0.91, "stable_charges": [1, 0], "transition_levels": [{"charges": "+1/0", "above_valence_band_eV": 0.72, "below_conduction_band_eV": 0.19}], "formation_energy_with_fermi_level_at_valence_band_top_eV": {"+1": 2.14, "0": 2.86, "-3": 6.17}, "formation_energy_with_fermi_level_in_mid_gap_eV": 2.6, "growth_for_these_energies": {"favours_the_defect": "most", "chemical_potentials_from_elements_at_0_K_eV": {"N": -1.37, "Ge": -0.01}, "in_equilibrium_with": ["the phases into which the crystal would decompose, in its place", "solid Ga₂GeTe from Alexandria", "solid GaN from the Materials Project", "solid GaTe from the Materials Project"]}, "unpaired_electrons": {"+1": 0, "0": 1}}, "ground_state": {"method": "r²SCAN+rVV10", "program": "our DFT code", "energy_above_hull_meV_per_atom": 5, "magnetic_order": "none"}, "notes_on_the_results": {"notes": ["Aligned by the mean electrostatic potential, HSE06's valence-band top lies 0.13 eV below r²SCAN+rVV10's, and its conduction-band bottom 0.23 eV above r²SCAN+rVV10's, whose gap is 0.55 eV with the supercell's settings. These values leave out spin–orbit coupling, which narrows the ground state's gap by 0.19 eV. Unless it is said below, a deep level stays put while those edges move, so its depth changes by that edge's shift.", "At a charge of 0 the electron has a wide orbital made of the band's own states, so that electron's energy is counted from the conduction-band bottom, and moves with it from r²SCAN to HSE06.", "At a charge of +1, it has 4 Ga at 2.07 Å, where Ge had 4 Ga at 2.44 Å. At a charge of 0, with one unpaired electron and 41% of the atoms' spin on four Ga and one N, it has 4 Ga at 2.06 Å, where Ge had 4 Ga at 2.44 Å.", "At a charge of −3 it or the atoms near it can rearrange, but the best such structure that was found misses being stable by 0.58 eV where it comes nearest: it has 4 Ga at 1.95 to 2.22 Å, where Ge had 4 Ga at 2.44 Å, and lies 0.5 Å off the site, and one Ga atom has moved 0.8 Å towards the defect's site.", "These energies put the crystal 5 meV per atom above its competing phases of other formulas, which is within the functional's error, so it is taken as level with them, which narrows the chemical potentials' range or fixes them.", "The following capture's numbers are only for information, and aren't settled, since a carrier has a wide orbital, which so small a cell confines. At a charge of 0 the defect can capture a hole from the valence-band top, which frees 0.72 eV. The atoms then move, by 1.5 amu^½ Å in mass-weighted distance, and give 0.07 eV to phonons, so the emission peaks at 0.65 eV. They relax too little within the cell for the phonons' energy to be told from noise, but by a classical estimate the band is 0.14 eV wide at half its height at 300 K. As it came, that energy is 19 meV, for a Huang–Rhys factor of 3.6, which is only for information. The two states' parabolas cross 1.5 eV up, which is the classical barrier to capture without light. Any error in HSE06's gap passes into these energies.", "At a charge of −1 the extra electrons spread widely from each of the search's usual starting structures that settled in PBEsol, whose conduction band lies too low. So three distorted starting structures were relaxed again at a k-point where that band lies 0.45 eV higher. The lowest structure that kept those electrons localised wasn't the best at that charge back at the usual k-point. A DX centre isn't ruled out.", "These numbers aren't settled, and are only for information. With the Fermi level at the valence-band top, the formation energy came out at 3.78 eV at a charge of −1.", "With the Fermi level at the valence-band top, the formation energy is 4.79 eV at a charge of −2. By these runs that charge is never stable, and in a larger cell the defect may not keep it."]}, "run_times": {"this_property": ["Our DFT code, r²SCAN single point, 2 runs (8 atoms): 8 s (75 k-points) and 9 s (200 k-points) on 4 vCPUs (Intel Xeon).", "Our DFT code, r²SCAN single point with band energies, 3 runs (8 atoms, 5×5×5 k-mesh): from 9 s (bands at 4 k-points) to 20 s (bands at 70 k-points) on 4 vCPUs (Intel Xeon), summing to 39 s.", "Our DFT code, HSE06 single point with band energies (8 atoms, 75 k-points, bands at 1 k-point): 53 s on 16 vCPUs (AMD EPYC).", "Our DFT code, r²SCAN DFPT Γ-point phonons, permittivity and Born charges with their ground state (8 atoms, 200 k-points, further k-points of its own for the field's response): 2.4 min on 16 vCPUs (Intel Xeon).", "pydefect, finite-size charge corrections, 22 runs: 2 to 3 s each on 4 vCPUs (AMD EPYC), summing to 50 s.", "Its runs, timed or not, include those on the perfect crystal, and any on an element, but not those behind its hull of competing phases."]}}